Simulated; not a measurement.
{"formula": "Sr4LaZn5", "space_group": "P4/mmm", "property": "orbital make-up of the electronic states", "method": {"name": "r²SCAN, with Löwdin's projections of the states", "program": "our DFT code", "known_error": "In our tests on 61 crystals, our DFT code and VASP agreed within 0.05 eV on a centre and 1 point on a share nine times in ten, but another choice of orbitals often changes a share by 10 to 60% of itself, and typically moves a centre by 0.1 eV, or by 0.3 for an early metal's d and 0.7 for a metal's p."}, "notes": ["Our DFT code projects the states on free atoms' orbitals, made orthogonal by Löwdin's method, and our own script averages over energy, so counts and shares are approximate.", "A shell's centre is the mean energy of the middle 80% of its filled states, over all its element's atoms, and its marks are the means around their 10% and 90% points. Its count includes its share of the bonds, so a formally empty shell has one too.", "In our tests against measurement (in arXiv:1505.05245 and arXiv:2007.11150), r²SCAN put the d states of Zn and Cd 1.6 to 3.2 eV too high.", "Energies are from the Fermi level, and states are counted down to −12 eV, or −17 for La 5d and Zn 3d. A shell may have gaps between its marks, so its centre is a mean and needn't be a level. Weight in a distant band can pull a mark far out, and the centre too.", "Densities of states are of both spins, and are converged to about 5%, except beside narrow peaks and in dips. Those at the Fermi level are averaged over about 0.1 eV, so beside a steep edge they take in its tail.", "The rest of the states lies in shells that aren't named, such as most elements' outer s, or in no orbital, as between the atoms. Most metals' empty p shells aren't projected on, so their neighbours' counts and shares take in part of that weight.", "The empty d shell of Sr is projected on for the shares, and not for the counts.", "The d shells of Sr and La are wide enough to take in part of the neighbours' states, so their weight in the filled states and at the Fermi level can be too high.", "The f shell of La is empty in the free atom, so its count is mixed in from other states, and its weight in the filled states and at the Fermi level depends much on the projection."], "caution": "The crystal's structure or ground state is in some doubt; see the notes after the results.", "values": {"filled_shells": {"La 5d": {"electrons_per_atom": 2.9, "centre_eV": -1.51, "lower_mark_eV": -4.2, "upper_mark_eV": -0.2}, "La 4f": {"electrons_per_atom": 0.2, "centre_eV": -0.84, "lower_mark_eV": -3.8, "upper_mark_eV": -0.1}, "Zn 3d": {"electrons_per_atom": 10.0, "centre_eV": -7.19, "lower_mark_eV": -7.2, "upper_mark_eV": -7.1}}, "states_at_the_fermi_level_per_eV_per_atom": 0.67, "mean_states_per_eV_per_atom_in_ranges_from_the_fermi_level": {"−1.5 to 0 eV": 0.66, "−0.3 to 0 eV": 0.71, "0 to 0.3 eV": 0.67, "0 to 1.5 eV": 0.65}, "shares_at_the_fermi_level_percent": {"Sr 4d": 45, "La 5d": 16, "La 4f": 2, "the rest": 36}, "states_at_the_fermi_level_per_eV_per_atom_of_its_element": {"Sr 4d": 0.76, "La 5d": 1.08, "La 4f": 0.14, "Zn 3d": 0.006}}, "structure": {"cell": {"a": 3.856, "c": 19.288}, "sites": [["Sr", "2g", 0, 0, 0.1967], ["Sr", "2g", 0, 0, 0.3988], ["La", "1a", 0, 0, 0], ["Zn", "1d", 0.5, 0.5, 0.5], ["Zn", "2h", 0.5, 0.5, 0.0903], ["Zn", "2h", 0.5, 0.5, 0.2989]], "relaxed_in": "r²SCAN", "starting_structure": "a calculated one from the Alexandria database"}, "ground_state": {"method": "r²SCAN", "program": "our DFT code", "energy_above_hull_meV_per_atom": 43, "magnetic_order": "ferromagnetic", "kind_of_order_is_decided_in_this_method": false}, "notes_on_the_results": {"notes": ["Within 1.5 eV of the Fermi level the density of states, per eV and atom and averaged over about 0.1 eV, is highest (0.98) at −0.55 eV. Within 1.5 eV of the Fermi level it is lowest (0.26) at the lower end of that range.", "The remaining notes are on the crystal's structure and ground state.", "The magnetic order is undecided, since a rougher run with opposed spins, which are slight within the atomic spheres, ended near or below parallel spins and wasn't followed up. DFT often gives a metal weak moments that the real one lacks, so this one's may not be real."]}, "run_times": {"this_property": ["Our DFT code, r²SCAN single point with density of states, 2 runs (10 atoms, 243 k-points, 1,156-point k-mesh for the density of states, spin-polarised): 48 to 53 s each on 16 vCPUs (AMD EPYC).", "Of these, the runs added for the analysis of the shells (methods run: r²SCAN) used 13 vCPU-minutes.", "Of these, the runs added for the analysis of the Fermi level (methods run: r²SCAN) used 14 vCPU-minutes.", "A calculation may also rest on runs that weren't added for it."]}}